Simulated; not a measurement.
{"formula": "MgCr2O4", "space_group": "Fd-3m", "property": "magnetic ordering temperature, exchange couplings and magnons", "method": {"name": "r²SCAN linear response, with a classical Monte Carlo", "program": "The DFT code and UppASD 6.0.2"}, "notes": ["These values belong to the calculated collinear order, which may well not be the real one, and another order would have others.", "The spins are turned slightly, with all the electrons free to relax, and the energy is mapped on E = −Σ J e·e over pairs of unit vectors, so a positive J favours parallel spins.", "The response leaves out the U with which the crystal was relaxed.", "The model leaves out anisotropy, which can hold a collinear order against a small gain.", "The Curie–Weiss temperature is much rougher than an ordering temperature, and can have the wrong sign where couplings compete.", "A coupling's neighbours are the number of such pairs that an atom of its first site has, on average.", "With the same couplings, quantum spins S would have mean-field and Curie–Weiss temperatures (S + 1)/S times as large as these classical ones.", "The remaining notes are on the crystal's structure and ground state.", "In our tests on oxides, the gap in r²SCAN with a U missed measured ones by 0.5 eV on average, and was about as often too wide as too narrow.", "r²SCAN+U can choose the wrong magnetic order, or give one to a crystal that really has none."], "caution": "Some of these results are doubtful; see the notes after them.", "values": {"neel_temperature_K": null, "mean_field_temperature_K": null, "curie_weiss_temperature_K": -196, "model_keeps_the_order": false, "magnon_bandwidth_meV": null, "mean_spins_with_what_they_induce_μB": {"Cr": 2.94}, "chief_couplings": [{"pair": "Cr–Cr", "distance_Å": 2.95, "neighbours": 4, "spins": "opposed", "J_meV": -9.4}, {"pair": "Cr–Cr", "distance_Å": 2.95, "neighbours": 2, "spins": "parallel", "J_meV": -6.6}, {"pair": "Cr–Cr", "distance_Å": 5.11, "neighbours": 12, "spins": "33% opposed", "J_meV": 0.15}, {"pair": "Cr–Cr", "distance_Å": 5.9, "neighbours": 6, "spins": "67% opposed", "J_meV": -0.3}, {"pair": "Cr–Cr", "distance_Å": 5.9, "neighbours": 6, "spins": "67% opposed", "J_meV": -0.09}]}, "measured": ["Measured: Curie-Weiss temperature -400 K.", "Measured: Curie-Weiss temperature -350 K."], "structure": {"origin_choice": 2, "cell": {"a": 8.346}, "sites": [["Mg", "8a", 0.125, 0.125, 0.125], ["Cr", "16d", 0.5, 0.5, 0.5], ["O", "32e", 0.261, 0.261, 0.261]], "relaxed_in": "r²SCAN+U (U = 1 eV on Cr)", "starting_structure": "a measured one from the Crystallography Open Database"}, "ground_state": {"method": "r²SCAN+U", "program": "dft", "energy_above_hull_meV_per_atom": 0, "magnetic_order": "antiferromagnetic"}, "notes_on_the_results": {"notes": ["In this calculation it is an insulator.", "All of one atom's couplings add up to: Cr +25.8 meV. In such a sum each counts as positive where it favours this order. The model fades them out between 7 and 14 Å, and each sum is of the faded ones, though the chief couplings are given whole. Pairs that the crystal's symmetry relates have different couplings in this order, which no Heisenberg model on a rigid lattice would give. One cause may be that the order strains the cell, so that the pairs' lengths differ from those listed by up to 0.02 Å. The couplings are therefore averaged for all but the magnons, and then add up to: Cr +18.1 meV. In the model, parallel spins lie 34 meV per spin above this order, with the structure held.", "Cooled in UppASD, the model ends in a spiral or canted state, 0.09 meV per spin below this order. That gain is 1.0% of the cooled state's energy. In that state the Cr–Cr pairs at 2.95 Å that are opposed in this order have a mean cosine of −0.44, and the Cr–Cr pairs at 2.95 Å that are parallel in this order have a mean cosine of −0.12.", "In a classical Monte Carlo (UppASD) the cooled state orders at 5.9 K, against 71 K in mean field. Since that state isn't the collinear order that was calculated, neither of its temperatures is given as a value. Couplings from small turns may not hold so far from the calculated order, so they suggest only that turning some spins would lower it. Many other orders have almost the same energy, and the order in which the simulated sample began may only be frozen in, so the Monte Carlo's figure is an upper bound.", "The response is on a k-mesh of 64 points, with a smearing of 0.05 eV.", "For Cr, Mn, Fe and Ni, r²SCAN's couplings are usually too strong (judging by Alaei et al., arXiv:2504.15764). Classical spins order too low, which partly hides that in the temperature.", "The remaining notes are on the crystal's structure and ground state.", "In its magnetic order, a distortion strains the crystal by up to 0.3% and shifts atoms by up to 0.01 Å, which is averaged out in the structure that is given."]}, "run_times": {"this_property": ["r²SCAN single point (28 atoms, 64 k-points, spin-polarised, light settings): 20 s on 4 vCPUs (AMD EPYC).", "r²SCAN single point with exchange couplings (28 atoms, 64 k-points, spin-polarised): 3.5 min on 16 vCPUs (Intel Xeon).", "UppASD, classical Heisenberg Monte Carlo temperature scan with the model's ground state and spin waves (8 spins and 1,224 couplings per cell, supercells of some thousands of spins): 3.4 min on 2 vCPUs (AMD EPYC).", "Together these used 65 vCPU-minutes."]}}